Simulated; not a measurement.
{"what": "the Si 2p and O 1s XPS lines at a defect", "defect": "a vacancy of O", "place": "2.1 Å into the amorphous SiO₂ from interface 2, strained Si₀.₇₅Ge₀.₂₅(001) under SiO₂", "stack": "SiO₂ on strained Si₀.₇₅Ge₀.₂₅(001)", "series": ["XPS lines: the O vacancy in a stack of SiO₂ on strained Si₀.₇₅Ge₀.₂₅(001), by its depth at interface 2, strained Si₀.₇₅Ge₀.₂₅(001) under SiO₂"], "model": "The clean cell has 208 atoms and is 10.9 × 10.9 Å in the plane. It repeats 18 Å of Si₀.₇₅Ge₀.₂₅ and 12 Å of amorphous SiO₂, with no vacuum. In the plane the Si₀.₇₅Ge₀.₂₅ has r²SCAN's lattice constant of Si (a = 5.444 Å). The alloy is ordered, but its atoms that bond to the film's anions are all Si, and so are those that bear H. Its band edges are those of a 16-atom cell of another order, which in r²SCAN lay within 0.06 eV (about 10% of the gap) of the mean of six random 64-atom ones. The film is one small, fully bonded network of about 2.2 g/cm³, which stands in for the glass. The channel's atoms with one, two and three bonds to O number 2, 5 and 2 at interface 1, and 2, 5 and 0 at interface 2. The cell has the bonds of a model of SiO₂ on Si(001). That is one of 48 networks that were annealed by switching bonds under a model of springs, with six H atoms on chosen sorts of site. The learned potential PET-MAD relaxed the lowest, and r²SCAN chose among eight for a low energy, a clean gap, a small field in the channel and a usual density. The cell was aged until 47 anneals and pushes with PET-MAD proposed nothing that r²SCAN put 0.01 eV lower. r²SCAN then relaxed its atoms and its period. A real interface has many local structures, and this is only one. The disorder of so small a cell leaves a built-in field of about 0.5 V/nm in the film, in HSE06, which shifts its levels with depth. The alloy's order has two planes of pure Si and two of half Ge in turn, which a trend with depth will follow. The three planes beside interface 2 have no Ge.", "method": "XPS binding energies by ΔSCF in VASP 6.6.1, with plane waves to 420 eV and PAW potentials, in the screened hybrid HSE06, the meta-GGA r²SCAN and the GGA PBEsol, each self-consistent. A binding energy is the total energy with one core electron taken from one atom, less the ground state's, with the atoms held. The valence electrons relax about the hole. The hole is spherical and has no spin, and the other core electrons are frozen, so there are no multiplets, spin–orbit splittings, satellites or widths. The structures were relaxed beforehand in our DFT code's HSE06. The runs have the one k-point (¼, ¼, ¼). The electron leaves the cell, and the hole's periodic images are removed by this study's own solution of Komsa and Pasquarello's model, with the layers' calculated optical permittivities. That leaves a lone hole at its nearest interface, with the thick layer on each side going on for ever, and with any layer of under 8.5 Å between them as it is. No layer has free carriers. The defect has the lowest form that a search found near its site, from starts that were built by rule or proposed by learned potentials. It's named as it was built, and its bonds show what it became. Only a few of the added and near atoms have a hole. Most near ones were picked for a bond to an added atom or for the largest change of their potential in our DFT code, so they aren't typical. Each charge has the spin that a search for lower electronic states found in our DFT code, and keeps it with the hole. Of the charges that stayed at the defect, those given are up to three that HSE06 has lowest as the Fermi level crosses the gap of Si₀.₇₅Ge₀.₂₅, with the one at its top, and the neutral one of a bare O vacancy. None under −4 was tried, and those over +4 only for some impurities and added protons. The defect's own images are removed by that model too, with static permittivities, and its cell is lined up with the clean stack at the far atoms. The PAW files are Ge_d_GW, H, O and Si_GW. VASP's warning from BRMIX comes once, as a charged cell's run starts from neutral atoms' densities, and is harmless there. Where mixing didn't settle, a run went on by direct minimisation, and any error from FEXCP is that first try's.", "known_errors": "Against measurements, this study's HSE06 values (r²SCAN's at metals) were off on average by 0.32 eV (28.4%) in 55 shifts of atoms at interfaces or defects (with the right sign in 50 of the 51 of 0.3 eV or more), 0.33 eV (12.1%) in 16 shifts between layers (with the right sign in 16 of the 16 of 0.3 eV or more) and 0.42 eV (42% of a typical shift of 1 eV) in 38 lines counted from another element's or from a metal's Fermi level. Our marks are 25% with nine right signs in ten for each of the first two groups, and 0.5 eV for the third. By those, the first misses. Without GeO₂'s values, whose miss led us to change Ge's PAW file, the first group was 0.29 eV (26.6%) off, and the first misses. 49 more measured values have no calculated one. A measured peak's assignment to a bonding is itself often inferred, and some were measured on another shell, as Ga's and Ge's 3d. Of the shifts in the first two groups, Si's 36 were 0.20 eV (10.8%) off; O's 12 were 0.50 eV (32.1%) off. As a test of the frozen core, HSE06's shifts between gas molecules were set against all-electron ΔSCF in PySCF: Si 2p was, on average over 5 shifts, 0.26 eV (12%) too large; O 1s was, on average over 15 shifts, 0.02 eV (1%) off. In r²SCAN, a cell of twice the area moved six shifts in three clean stacks by up to 0.04 eV (4% of a shift of 1 eV), and a 4 × 4 mesh of k-points by up to 0.01. A shift between two layers includes this model's interface dipole. Its error can only be judged from the band offsets, which have the functional's own error too. Over this study's defects the size checks average 0.02, 0.03 and 0.07 eV at charges 0, ±1 and ±2 (about 9, 3 and 6% of the initial-state changes), though far-reaching forms have none. At ±3 and ±4, where few have one, the correction for the defect's images averages 0.4 eV (25%). No higher charge has one, so those are the least sure. ", "conventions": "A shift is positive where the binding energy is higher, and counts from a layer's mean line in the clean stack: Si 2p from that of the Si₀.₇₅Ge₀.₂₅ and O 1s from that of the amorphous SiO₂. A mean line is that of the layer's regular inner atoms, with their mean initial state and the mean screening of up to three of them. A shift's initial-state part is that of the core's Kohn–Sham level in the ground state, and its final-state part is the rest, which comes from how the hole is screened. Each binding energy is calculated as a difference from the same line in a gas, and put on an absolute scale by the measured Si 2p at 107.3 eV in SiH₄ (as given in Ozaki, arXiv:1607.05544, 2016) and O 1s at 539.9 eV in H₂O (as given in Huang, J. Chem. Theory Comput., 20, 7990, 2024). A shift uses no measured value. The valence edge of Si₀.₇₅Ge₀.₂₅ is its bulk's, at the layer's middle in the clean stack, in each functional's own bands, and a crystal's includes spin–orbit coupling. Its distance from this cell's last filled level is our DFT code's, with r²SCAN's for PBEsol. A measurement from the Fermi level is higher by that level's height over the edge. An IAO charge is an atom's charge in our DFT code's intrinsic atomic orbitals, in HSE06, without the hole. Atoms keep their numbers in the clean stack. A depth counts from the plane that divides two layers, which an interface's own atoms can lie on either side of. Both interfaces are strained Si₀.₇₅Ge₀.₂₅(001) under SiO₂. Added atoms follow the last. A change is an atom's binding energy with the defect, less its own in the clean stack. Places in Å count from the defect's centre, with z across the layers. A size check is what a cell of twice the area, relaxed again, would add to a line's initial-state part, going by the potential at that atom in our DFT code's HSE06. The values don't include it.", "mean_lines_of_the_clean_stack": [{"line": "Si 2p", "layer": "Si₀.₇₅Ge₀.₂₅", "inner_atoms": 56, "of_which_a_hole_counts_in_the_mean": 1, "shift_eV": "the zero", "Si 2p binding energy from the valence edge of Si₀.₇₅Ge₀.₂₅, eV": {"HSE06": 99.41, "r²SCAN": 99.53, "PBEsol": 99.84}, "standard_deviation_of_their_initial_state_shifts_in_PBEsol_eV": 0.09, "slope_of_the_layer's_initial_state_shifts_along_z_in_PBEsol_eV_per_nm": -0.04, "part of the line that is screening by the other layers, in the continuum model, eV": 0.02}, {"line": "Si 2p", "layer": "amorphous SiO₂", "inner_atoms": 17, "of_which_a_hole_counts_in_the_mean": 3, "shift_eV": {"HSE06": 4.19, "r²SCAN": 4.3, "PBEsol": 3.9}, "Si 2p binding energy from the valence edge of Si₀.₇₅Ge₀.₂₅, eV": {"HSE06": 103.6, "r²SCAN": 103.83, "PBEsol": 103.75}, "standard_deviation_of_their_initial_state_shifts_in_PBEsol_eV": 0.22, "slope_of_the_layer's_initial_state_shifts_along_z_in_PBEsol_eV_per_nm": 0.67, "part of the line that is screening by the other layers, in the continuum model, eV": -0.24}, {"line": "O 1s", "layer": "amorphous SiO₂", "inner_atoms": 28, "of_which_a_hole_counts_in_the_mean": 3, "shift_eV": "the zero", "O 1s binding energy from the valence edge of Si₀.₇₅Ge₀.₂₅, eV": {"HSE06": 532.59, "r²SCAN": 532.88, "PBEsol": 533.03}, "standard_deviation_of_their_initial_state_shifts_in_PBEsol_eV": 0.15, "slope_of_the_layer's_initial_state_shifts_along_z_in_PBEsol_eV_per_nm": 0.67, "part of the line that is screening by the other layers, in the continuum model, eV": -0.24}], "the_same_atoms_in_the_clean_stack": [{"atom": "Si136", "place": "3.4 Å into the amorphous SiO₂ from interface 2", "bonds_angstrom": {"O150": 1.608, "O189": 1.625, "O165": 1.627, "O162": 1.631}, "iao_charge": 1.86, "Si 2p shift, eV": {"HSE06": 4.47, "r²SCAN": 4.57, "PBEsol": 4.17}, "parts_of_PBEsol's_shift_eV": {"initial_state": 1.86, "final_state": 2.31}}, {"atom": "Si129", "place": "1.4 Å into the amorphous SiO₂ from interface 2", "bonds_angstrom": {"O154": 1.611, "O199": 1.616, "O185": 1.625, "O189": 1.629}, "iao_charge": 1.83, "Si 2p shift, eV": {"HSE06": 3.73, "r²SCAN": 3.84, "PBEsol": 3.44}, "parts_of_PBEsol's_shift_eV": {"initial_state": 1.54, "final_state": 1.9}}, {"atom": "O165", "place": "3.0 Å into the amorphous SiO₂ from interface 2", "bonds_angstrom": {"Si116": 1.625, "Si136": 1.627}, "bond_angles_degrees": [160], "iao_charge": -0.92, "O 1s shift, eV": {"HSE06": 0.08, "r²SCAN": 0.09, "PBEsol": 0.08}, "parts_of_PBEsol's_shift_eV": {"initial_state": 0.24, "final_state": -0.16}}], "with_the_defect": [{"charge": "0", "net_spin_moment_mu_B": 0, "Fermi levels at which our DFT code's HSE06 has it lowest of the charges that stayed at the defect, in eV over the valence edge of Si₀.₇₅Ge₀.₂₅ where that layer comes nearest, in a gap of 0.91 eV": [0.0, 0.91], "place": "2.2 Å into the amorphous SiO₂ from interface 2", "new_bonds_angstrom": {"Si129–Si136": 2.56}, "atoms_with_a_hole": [{"atom": "Si136", "which": "1.4 Å from the defect's centre", "place": "3.2 Å into the amorphous SiO₂ from interface 2", "bonds_angstrom": {"O150": 1.626, "O162": 1.65, "O165": 1.661, "Si129": 2.556}, "iao_charge": 1.4, "Si 2p shift, eV": {"HSE06": 3.72, "r²SCAN": 3.76, "PBEsol": 3.4}, "parts_of_PBEsol's_shift_eV": {"initial_state": 1.82, "final_state": 1.58}, "change_eV": {"HSE06": -0.74, "r²SCAN": -0.82, "PBEsol": -0.77}, "parts_of_PBEsol's_change_eV": {"initial_state": -0.05, "final_state": -0.72}, "size_check_eV": 0.01}, {"atom": "Si129", "which": "1.3 Å from the defect's centre", "place": "1.7 Å into the amorphous SiO₂ from interface 2", "bonds_angstrom": {"O154": 1.616, "O199": 1.64, "O185": 1.646, "Si136": 2.556}, "iao_charge": 1.39, "Si 2p shift, eV": {"HSE06": 3.2, "r²SCAN": 3.25, "PBEsol": 2.93}, "parts_of_PBEsol's_shift_eV": {"initial_state": 1.51, "final_state": 1.42}, "change_eV": {"HSE06": -0.53, "r²SCAN": -0.59, "PBEsol": -0.51}, "parts_of_PBEsol's_change_eV": {"initial_state": -0.02, "final_state": -0.49}, "size_check_eV": 0.01}, {"atom": "O165", "which": "2.6 Å from the defect's centre", "place": "2.9 Å into the amorphous SiO₂ from interface 2", "bonds_angstrom": {"Si116": 1.635, "Si136": 1.661}, "bond_angles_degrees": [161], "iao_charge": -0.91, "O 1s shift, eV": {"HSE06": -0.23, "r²SCAN": -0.23, "PBEsol": -0.24}, "parts_of_PBEsol's_shift_eV": {"initial_state": 0.22, "final_state": -0.46}, "change_eV": {"HSE06": -0.31, "r²SCAN": -0.32, "PBEsol": -0.32}, "parts_of_PBEsol's_change_eV": {"initial_state": -0.02, "final_state": -0.3}, "size_check_eV": 0.0}], "near_atoms_angstrom": {"Si129": [0.64, -1.0, 0.49], "Si136": [-0.16, 0.87, -1.07], "O154": [1.52, -0.31, 1.65], "O185": [-0.37, -2.02, 1.3], "O150": [-1.04, 0.13, -2.21], "O162": [1.33, 1.38, -1.58], "O199": [1.63, -1.95, -0.41], "O165": [-0.95, 2.3, -0.79], "O184": [-1.49, 1.71, 2.41], "O155": [-3.11, -0.26, 1.62], "Si142": [2.59, 2.3, -1.19], "Si1": [2.35, 0.45, 2.85], "O156": [0.6, 3.26, 1.81], "Si8": [-0.62, -2.66, 2.81], "Si5": [-2.57, 0.56, 2.92], "O170": [-3.41, -1.95, -0.41], "O178": [3.7, 1.38, -0.45]}, "PBEsol's initial-state changes of the near atoms' lines, with no hole, eV": {"Si129 2p": -0.02, "Si136 2p": -0.05, "O154 1s": 0.04, "O185 1s": 0.11, "O150 1s": 0.08, "O162 1s": 0.03, "O199 1s": -0.01, "O165 1s": -0.02, "O184 1s": 0.04, "O155 1s": 0.04, "Si142 2p": 0.01, "Si1 2p": 0.04, "O156 1s": -0.01, "Si8 2p": 0.16, "Si5 2p": 0.01, "O170 1s": 0.02, "O178 1s": -0.03}}], "agreement_of_the_functionals_on_the_changes": {"margin": 0.1, "all methods": {"on_each_atom's_sign": {"agree": 3, "disagree": 0}, "on_each_pair's_order": {"agree": 3, "disagree": 0}}, "r²SCAN against HSE06": {"on_each_atom's_sign": {"agree": 3, "disagree": 0}, "on_each_pair's_order": {"agree": 3, "disagree": 0}, "mean_difference": -0.05, "mean_absolute_difference_as_percent_of_the_mean_size": 9.5, "mean_absolute_difference_in_changes_between_atoms_as_percent_of_their_mean_size": 16.3}, "PBEsol against HSE06": {"on_each_atom's_sign": {"agree": 3, "disagree": 0}, "on_each_pair's_order": {"agree": 3, "disagree": 0}, "mean_difference": -0.00667, "mean_absolute_difference_as_percent_of_the_mean_size": 3.8, "mean_absolute_difference_in_changes_between_atoms_as_percent_of_their_mean_size": 11.6}}, "median minutes for one hole on 32 CPUs, with each functional starting from the last one's orbitals": {"PBEsol": 3.5, "r²SCAN": 4.2, "HSE06": 19.9}, "run_times": ["single points of the ground state in VASP, in PBEsol, then r²SCAN, then HSE06, 2 runs (207 to 208 atoms): 2,430 to 2,451 s each on 32 vCPUs (AMD EPYC, Intel Xeon).", "single points with a core hole in VASP, in PBEsol, then r²SCAN, then HSE06, 13 runs (207 to 208 atoms): 1,120 to 3,184 s each on 32 vCPUs (AMD EPYC, Intel Xeon)."]}